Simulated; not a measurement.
{"formula": "TlPt3O4", "space_group": "Fm-3m", "property": "band gap under pressure", "method": {"name": "r²SCAN, from cells of slightly less and more volume with the shape and atoms relaxed, at 0 K", "program": "dft", "known_error": "In our tests of r²SCAN on nine mostly stiff crystals without moments, the gap's dE/d ln V was on average 1.0 eV from the measured one and its dE/dP 7 meV per GPa, though a soft crystal's error per GPa can be many times that."}, "notes": ["The slopes leave out spin–orbit coupling, which can change them.", "The remaining notes are on the crystal's structure and ground state.", "In our tests on compounds of Rh, Ir, Pd, Pt or Au with oxygen or a halogen, the gap in r²SCAN was typically 30 to 50% narrower than HSE06's, which may itself be too wide.", "With spin–orbit coupling a gap in r²SCAN is usually too narrow, so it needn't be nearer the real one than the gap without."], "caution": "Some of these results are doubtful; see the notes after them.", "structure": {"cell": {"a": 9.686}, "sites": [["Tl", "4a", 0, 0, 0], ["Tl", "4b", 0.5, 0.5, 0.5], ["Pt", "24d", 0, 0.25, 0.25], ["O", "32f", 0.1426, 0.1426, 0.1426]], "relaxed_in": "r²SCAN", "starting_structure": "a calculated one from the Materials Project"}, "values": {"gap_slope_with_pressure_meV_per_GPa": null, "gap_slope_with_log_volume_eV": null, "least_direct_gap_slope_with_log_volume_eV": null, "hydrostatic_bulk_modulus_GPa": 180}, "ground_state": {"method": "r²SCAN", "program": "dft", "energy_above_hull_meV_per_atom": 0, "band_gap_eV": 1.7, "band_gap_with_spin_orbit_eV": 0.94, "magnetic_order": "none"}, "notes_on_the_results": {"notes": ["With 2% less and more volume (steps of 0.02 in ln V), and the shape and atoms relaxed, the pressure changes by +3.77 and −3.42 GPa, which is a bulk modulus of 180 GPa.", "The r²SCAN gap changes by +33 meV when squeezed and by −43 meV when stretched. Those make no single slope. The squeezed side alone gives a dE/d ln V of −1.63 eV and the stretched side −2.13, and neither counts as a result.", "The least direct gap changes by +4 meV when squeezed and by −26 meV when stretched. Those make no single slope. The squeezed side alone gives a dE/d ln V of −0.21 eV and the stretched side −1.32, and neither counts as a result."]}, "run_times": {"this_property": ["r²SCAN relaxation in a fixed cell, 3 runs (16 atoms, 6×6×6 k-mesh): from 7 s (1 step) to 11 s (3 steps) on 16 vCPUs (Intel Xeon), summing to 26 s.", "r²SCAN single point with band energies, 3 runs (16 atoms, 4×4×4 k-mesh): from 11 s (bands at 24 k-points) to 13 s (bands at 25 k-points) on 4 vCPUs (Intel Xeon), summing to 37 s.", "Together these used 9.4 vCPU-minutes."]}}